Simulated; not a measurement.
{"material": "amorphous Si₆₁Bi₃₉ oxide", "nominal_atomic_percent": {"Bi": 13.9, "O": 64.35, "Si": 21.75}, "how_its_cells_were_made": "The learned potential PET-MAD-S 1.6 cooled 6 melts of about 101 atoms (starting temperature 3800 to 4200 K) at 84 to 91 K/ps, with its pressure corrected to DFT's, to 45% of their starting temperature, and then to 300 K in a few ps. VASP, in r²SCAN+rVV10 without spin, then relaxed each glass's atoms and volume at 0 K. Springs kept the hot anions from pairing. So fast a quench leaves more disorder than a real glass has, and the composition may really crystallise or unmix.", "cell": "Number 1 of 6. One cell's values scatter about the glass's.", "atoms_in_the_cell": {"Bi": 14, "O": 65, "Si": 22}, "structure": {"method": "A learned potential's quench, last relaxed in r²SCAN+rVV10 by our DFT code.", "cubic_cell_side_angstrom": 11.534, "positions_angstrom": {"Bi": [[0.55, 2.76, 2.07], [3.87, 9.88, 4.37], [10.87, 1.21, 10.62], [0.85, 5.17, 10.91], [5.01, 9.56, 0.05], [3.2, 0.37, 8.14], [7.91, 0.35, 1.57], [9.84, 4.35, 5.96], [3.12, 5.53, 8.04], [4.49, 2.34, 2.97], [7.37, 0.63, 9.66], [6.82, 5.08, 9.08], [4.3, 5.8, 0.87], [11.25, 6.56, 2.83]], "O": [[9.18, 2.16, 1.87], [8.81, 8.35, 8.38], [4.18, 2.61, 0.2], [7.25, 0.51, 6.53], [4.95, 10.83, 5.9], [7.69, 7.93, 6.02], [5.85, 4.63, 11.52], [8.85, 10.67, 5.06], [5.34, 0.37, 8.24], [3.25, 8.1, 0.72], [1.67, 7.33, 2.7], [0.21, 5.0, 1.43], [2.68, 1.58, 9.8], [6.62, 2.49, 10.37], [6.5, 11.16, 11.21], [10.59, 4.18, 10.33], [10.52, 6.56, 9.44], [6.22, 2.33, 1.57], [4.62, 4.75, 2.77], [1.98, 1.14, 1.86], [1.58, 3.23, 0.01], [2.04, 3.66, 3.24], [4.04, 0.03, 3.01], [2.47, 8.85, 7.67], [6.7, 9.7, 7.65], [1.47, 4.18, 8.25], [5.86, 5.12, 5.1], [1.29, 3.5, 5.73], [11.29, 10.56, 4.08], [1.59, 6.51, 6.91], [5.64, 9.36, 2.8], [1.57, 9.37, 10.0], [3.06, 2.23, 7.16], [10.27, 0.34, 8.79], [10.51, 9.05, 10.2], [9.3, 10.43, 2.37], [7.4, 7.38, 3.48], [8.88, 4.75, 8.26], [3.34, 4.34, 10.03], [8.24, 5.63, 10.51], [4.16, 9.44, 9.59], [8.28, 1.48, 4.18], [7.65, 3.88, 3.46], [5.83, 7.09, 1.4], [0.56, 8.53, 0.71], [2.16, 9.94, 2.32], [11.37, 8.33, 7.76], [0.17, 11.05, 11.47], [6.52, 7.06, 8.27], [3.2, 5.24, 4.96], [2.83, 7.02, 9.54], [3.61, 11.07, 0.42], [8.95, 0.61, 11.21], [9.75, 1.31, 6.36], [0.49, 5.52, 4.44], [10.2, 3.37, 3.99], [1.02, 8.79, 5.51], [9.24, 6.05, 4.89], [7.82, 3.63, 6.05], [0.09, 10.98, 6.68], [2.2, 11.13, 5.13], [9.65, 8.45, 4.19], [4.77, 7.14, 3.85], [5.68, 2.56, 4.68], [0.43, 1.89, 7.62]], "Si": [[8.51, 0.64, 5.53], [4.6, 5.57, 4.19], [2.81, 8.63, 9.27], [6.05, 11.06, 7.01], [8.85, 2.78, 3.31], [10.29, 8.1, 8.92], [0.3, 9.54, 10.98], [5.79, 3.0, 0.14], [9.57, 5.24, 9.66], [9.76, 10.05, 3.85], [6.76, 3.76, 4.84], [8.46, 7.44, 4.69], [0.79, 10.4, 5.32], [10.89, 0.71, 7.35], [2.97, 2.89, 10.67], [1.61, 2.94, 7.21], [1.96, 8.47, 1.59], [5.96, 7.8, 2.86], [7.4, 8.23, 7.59], [1.76, 4.54, 4.58], [2.88, 11.36, 1.82], [1.22, 8.06, 6.95]]}}, "density": {"method": "The volume that VASP's r²SCAN+rVV10 gave after the learned potential's quench.", "known_error": "It was 4% from the measured density (root mean square) in 45 oxide glasses and dense films.", "g_per_cm3": 4.96}, "thermal_conductivity": {"method": "Calculated by the harmonic theory of Allen and Feldman, in r²SCAN+rVV10 without spin, by our plane-wave PAW DFT code. That relaxed the cell's atoms again at its volume, to 0.003 eV/Å, and found its force constants by perturbation theory, at 500 eV and Γ. They were interpolated to 4×4×4 wavevectors, with the long-ranged forces of the Born charges. A mode's diffusivity sums its couplings to the others by the heat flux, and we gave that sum's delta function a Gaussian's standard deviation of 1.3 meV, which is four spacings of the lower half of the modes. The modes have Bose–Einstein statistics, and the structure is frozen at every temperature. Anharmonicity, the long free paths of sound waves, any electrons' heat and a film's interfaces are left out.", "known_error": "It usually reads low, and it failed its check on films. For about 55 bulk oxide glasses at room temperature, it gave a median 0.8 of the measured value, and 0.65 to 1.1 for eight in ten. About a quarter of those were measured as diffusivities, which we multiplied by our own heat capacities. For 19 oxide and nitride films the median was 0.8 too, but that range was 0.5 to 1.6, and it predicted the changes between one laboratory's films no better than assuming none. In–Zn and In–Ga–Zn oxides read 0.45 to 0.75, and no oxide of Hf or Zr could be checked. Other temperatures are nearly unchecked, and the cold values can be much lower still, as Si₃N₄'s was at 100 K.", "at_300_k_w_per_m_k": 0.491, "along_x_y_and_z_at_300_k_w_per_m_k": [0.514, 0.524, 0.434], "by_temperature_w_per_m_k": {"100 K": 0.285, "150 K": 0.362, "200 K": 0.417, "250 K": 0.459, "300 K": 0.491, "400 K": 0.537, "500 K": 0.567, "600 K": 0.586}}, "dielectric_response": {"method": "Perturbation theory in r²SCAN+rVV10 by our DFT code, on a shifted 2×2×2 mesh, with the ions' part from the harmonic modes at Γ. One soft mode can dominate that part in a cell.", "known_error": "These weren't themselves checked against measurements. In 356 oxide cells both constants were a median 2% above those of a method in VASP, whose static constant erred by about 25% against measured oxides. That one was 1.6 to 1.8 times too high for five of nine films with much La or Zr, and only 0.4 to 0.6 of the four highest measured constants, those of Nb₂O₅, SrTa₂O₆, LaLuO₃ and a bismuth borate.", "electronic_dielectric_constant": 3.18, "static_dielectric_constant": 9.48, "mean_born_charges_e": {"Bi": 3.66, "O": -1.93, "Si": 3.38}}, "run_times": ["r²SCAN+rVV10 relaxation, perturbation theory with a field and Allen–Feldman sums in our DFT code (101 atoms): 568 s on 16 vCPUs (AMD EPYC)."]}